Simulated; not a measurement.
{"formula": "Sr3Fe3NbSi2O14", "space_group": "P321", "property": "surface energy and band edges", "of": {"face": "(1 0 -1 0)", "termination": "O, with Sr at 0.69 Å beneath it as cut"}, "method": {"name": "r²SCAN+U (U = 2.5 eV on Fe) on a slab", "program": "dft"}, "notes": ["The cut isn't flat, but goes round some atoms.", "The cut breaks 14.0 Sr–O (2.55 to 2.94 Å) and 4.7 Fe–O (1.91 Å) bonds per nm², for the two new faces together.", "With a U, the d or f electrons at a face may have several states, and no other was sought.", "The slab is bare and stoichiometric. A learned potential (PET-OMat) chose its cut and starting positions, from which r²SCAN+U relaxed it.", "The remaining notes are on the crystal's structure and ground state.", "In our tests on oxides, the gap in r²SCAN with a U missed measured ones by 0.5 eV on average, and was about as often too wide as too narrow.", "r²SCAN+U can choose the wrong magnetic order, or give one to a crystal that really has none."], "caution": "Some of these results are doubtful; see the notes after them.", "structure": {"cell": {"a": 8.321, "c": 5.141}, "sites": [["Sr", "3e", 0.4302, 0, 0], ["Fe", "3f", 0.7519, 0, 0.5], ["Nb", "1a", 0, 0, 0], ["Si", "2d", "1/3", "2/3", 0.4605], ["O", "2d", "1/3", "2/3", 0.7718], ["O", "6g", 0.0842, 0.2188, 0.7689], ["O", "6g", 0.1669, 0.6923, 0.3289]], "relaxed_in": "r²SCAN+U (U = 2.5 eV on Fe)", "starting_structure": "a calculated one from the Materials Cloud three-dimensional crystals database, as copied in the data set Massive Atomic Diversity", "slab": {"atoms": 46, "thickness_A": 14.4, "surface_cell": {"a": 5.14, "b": 8.32, "gamma": 90.0}}}, "values": {"surface_energy_J_per_m2": null, "ionisation_energy_eV": null, "electron_affinity_eV": null}, "ground_state": {"method": "r²SCAN+U", "program": "dft", "energy_above_hull_meV_per_atom": 13, "magnetic_order": "ferrimagnetic", "kind_of_order_is_decided_in_this_method": false}, "notes_on_the_results": {"notes": ["More than 3.5 Å below the face, neighbouring atoms move 0.5 Å against each other as the slab relaxes, so it may no longer be a piece of this crystal. So its figures are unreliable, and none is given as a value.", "The remaining notes are on the crystal's structure and ground state.", "The magnetic order is undecided, since most of the net moment is that of Fe spins, alone or in chains or layers, on which the other spins' couplings largely cancel, and no order was obtained that differs only in that these alternate.", "A non-collinear magnetic order, of which none was calculated, is likely to be lower.", "In its magnetic order, a distortion shifts atoms by up to 0.02 Å, which is averaged out in the structure that is given."], "on_the_method": {"known_error": "None applies, since it gives no value."}}, "run_times": {"this_property": ["The learned potential PET-OMat, first guess at the structure, which DFT may not use (23 atoms): 16 s on 4 vCPUs (AMD EPYC).", "The learned potential PET-OMat, screening and relaxations of candidate slabs, 4 runs: from 1.7 min (at most 96 atoms, 1 face) to 7.2 min (at most 200 atoms, 4 faces) on 16 vCPUs (Intel Xeon), summing to 17 min.", "r²SCAN+U relaxation in a fixed cell, 6 runs (spin-polarised, cell with vacuum): from 94 s (46 atoms, 8 k-points, 8 steps) to 31 min (115 atoms, 24 k-points, 9 steps) on 16 vCPUs (AMD EPYC), summing to 68 min.", "r²SCAN+U relaxation in a fixed cell (115 atoms, 20 k-points, spin-polarised, cell with vacuum, 7 steps): 10 min on 32 vCPUs (AMD EPYC).", "r²SCAN+U single point, 13 runs (spin-polarised): from 20 s (23 atoms, 48 k-points) to 12 min (69 atoms, 44 k-points, cell with vacuum) on 16 vCPUs (AMD EPYC), summing to 53 min.", "r²SCAN+U single point, 4 runs (115 atoms, spin-polarised, cell with vacuum): from 14 min (42 k-points) to 18 min (44 k-points) on 32 vCPUs (AMD EPYC), summing to 66 min.", "r²SCAN+U single point with band energies, 2 runs (115 atoms, spin-polarised, cell with vacuum): 12 min (42 k-points, bands at 17 k-points) and 19 min (44 k-points, bands at 22 k-points) on 32 vCPUs (AMD EPYC).", "r²SCAN+U single point with band energies (23 atoms, 30 k-points, bands at 1 k-point, spin-polarised): 45 s on 4 vCPUs (AMD EPYC).", "HSE06 single point with band energies (23 atoms, 30 k-points, bands at 2 k-points, spin-polarised): 1.7 min on 16 vCPUs (AMD EPYC).", "HSE06 single point (69 atoms, 8 k-points, spin-polarised, cell with vacuum): 4.0 h on 32 vCPUs (AMD EPYC).", "Together these used 222 vCPU-hours.", "These runs were for 4 cuts of its faces together."]}}